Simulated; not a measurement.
{"formula": "SrTe", "space_group": "Fm-3m", "property": "the elastic constants, and the bulk, shear and Young's moduli, in a hybrid", "method": {"name": "small strains in a hybrid, starting from the crystal as relaxed in PBE0", "program": "dft", "run_in": "PBE0", "as_run": ["The DFT code strained the relaxed crystal in PBE0. Its stresses are corrected for a coarse k-mesh by runs of r²SCAN."], "in_general": "The crystal is strained slightly along each independent direction, in the hybrid that relaxed it and its own magnetic order. Each cell's atoms are relaxed on a coarse k-mesh, and r²SCAN's change of stress on a fine one corrects for that, except in a magnetic or correlated insulator, or where a strain nearly closes r²SCAN's gap. The moduli are Hill's means at 0 K. The DFT code relaxes the crystal and each strained cell's atoms, and gives the stresses. Our own scripts combine them and fit the constants."}, "notes": ["The DFT code strained the relaxed crystal in PBE0. Its stresses are corrected for a coarse k-mesh by runs of r²SCAN."], "values": {"bulk_modulus_in_GPa": 34, "shear_modulus_in_GPa": 22, "Young's_modulus_in_GPa": 54}, "structure": {"cell": {"a": 6.698}, "sites": [["Sr", "4a", 0, 0, 0], ["Te", "4b", 0.5, 0.5, 0.5]], "relaxed_in": "PBE0", "starting_structure": "a calculated one from the Materials Project"}, "notes_on_the_results": {"notes": ["Elastic constants in GPa (atoms relaxed under strains of about 1%): C₁₁ = 80.1, C₁₂ = 11.5, C₄₄ = 16.0.", "A polycrystal, by Hill's mean: bulk modulus 34.4 GPa, shear modulus 21.8 GPa, Young's modulus 54.0 GPa, Poisson's ratio 0.24.", "Held at the hybrid's lattice and not its own, and with its atoms relaxed, r²SCAN gives a bulk modulus of 35.6 GPa and a shear modulus of 22.7 GPa."]}, "run_times": {"this_calculation": ["r²SCAN relaxation in a fixed cell for the elastic constants, 3 runs (2 atoms, 6×6×6 k-mesh, 1 step): 2 to 4 s each on 4 vCPUs (Intel Xeon), summing to 9 s.", "PBE0 relaxation in a fixed cell for the elastic constants, 2 runs (2 atoms, 4×4×4 k-mesh, 1 step): 10 to 14 s each on 16 vCPUs (AMD EPYC).", "r²SCAN single point for the elastic constants, 4 runs (2 atoms): from 2 s (4×4×4 k-mesh) to 3 s (6×6×6 k-mesh) on 4 vCPUs (Intel Xeon), summing to 10 s.", "Together these used 7.7 vCPU-minutes."]}}